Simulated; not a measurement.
{"formula": "C12H10Cu3N36O2", "space_group": "P-1", "property": "orbital make-up of the electronic states", "method": {"name": "r²SCAN+rVV10, with Löwdin's projections of the states", "program": "our DFT code", "known_error": "In our tests on 61 crystals, our DFT code and VASP agreed within 0.05 eV on a centre and 1 point on a share nine times in ten, but another choice of orbitals often changes a share by 10 to 60% of itself, and typically moves a centre by 0.1 eV, or by 0.3 for an early metal's d and 0.7 for a metal's p."}, "notes": ["Our DFT code projects the states on free atoms' orbitals, made orthogonal by Löwdin's method, and our own script averages over energy, so counts and shares are approximate.", "A shell's centre is the mean energy of the middle 80% of its filled states, over all its element's atoms, and its marks are the means around their 10% and 90% points. Its count includes its share of the bonds, so a formally empty shell has one too.", "Energies are from the valence-band top, and states are counted down to −12 eV. A shell may have gaps between its marks, so its centre is a mean and needn't be a level. Weight in a distant band can pull a mark far out, and the centre too.", "The shares of the highest filled and the lowest empty state are means over any states that are degenerate with them. Those within 0.3 eV can differ, since a flatter band nearby can outweigh that state.", "The rest of the states lies in shells that aren't named, such as most elements' outer s, or in no orbital, as between the atoms. Most metals' empty p shells aren't projected on, so their neighbours' counts and shares take in part of that weight.", "The remaining notes are on the crystal's structure and ground state.", "r²SCAN binds monovalent Cu in oxides too weakly against divalent Cu and the metal, by about 0.1 eV for each Cu atom in our test against measurement. So it makes Cu₂O unstable against CuO and Cu, though the real one is stable.", "Without a U, the gap in r²SCAN+rVV10 of a compound with moments on an open d shell can be several times too narrow.", "r²SCAN+rVV10 can choose the wrong magnetic order, or give one to a crystal that really has none."], "caution": "Some of these results are doubtful; see the notes after them.", "values": {"filled_shells": {"Cu 3d": {"electrons_per_atom": 9.3, "centre_eV": -2.45, "lower_mark_eV": -4.8, "upper_mark_eV": -0.8}, "C 2p": {"electrons_per_atom": 1.9, "centre_eV": -6.73, "lower_mark_eV": -11.1, "upper_mark_eV": -2.3}, "O 2p": {"electrons_per_atom": 5.1, "centre_eV": -4.14, "lower_mark_eV": -7.7, "upper_mark_eV": -1.4}, "N 2p": {"electrons_per_atom": 3.4, "centre_eV": -4.83, "lower_mark_eV": -10.1, "upper_mark_eV": -1.2}, "H 1s": {"electrons_per_atom": 0.4, "centre_eV": -7.84, "lower_mark_eV": -10.4, "upper_mark_eV": -4.9}}, "shares_within_0.3_eV_of_the_valence_band_top_percent": {"Cu 3d": 60, "O 2p": 26, "N 2p": 8, "the rest": 6}, "shares_within_0.3_eV_of_the_conduction_band_bottom_percent": {"Cu 3d": 60, "N 2p": 26, "C 2p": 1, "the rest": 13}, "shares_of_the_highest_filled_state_percent": {"Cu 3d": 60, "O 2p": 27, "N 2p": 7, "the rest": 5}, "shares_of_the_lowest_empty_state_percent": {"Cu 3d": 62, "N 2p": 23, "C 2p": 1, "the rest": 14}, "other_spins_edge_below_the_valence_band_top_eV": 0.31, "other_spins_edge_above_the_conduction_band_bottom_eV": 0.47, "top_and_bottom_have_opposite_spins": true}, "structure": {"cell": {"a": 6.278, "b": 7.895, "c": 13.385, "alpha": 73, "beta": 83.78, "gamma": 75.66}, "sites": [["Cu", "1a", 0, 0, 0], ["Cu", "2i", 0.1261, 0.1296, 0.227], ["C", "2i", 0.0314, 0.3789, 0.3633], ["C", "2i", 0.2073, 0.0749, 0.4729], ["C", "2i", 0.3289, 0.7404, 0.2641], ["C", "2i", 0.34, 0.8117, 0.4304], ["C", "2i", 0.3641, 0.8232, 0.594], ["C", "2i", 0.3841, 0.8204, 0.7716], ["O", "2i", 0.1511, 0.2463, 0.9994], ["N", "2i", 0.0303, 0.3514, 0.2695], ["N", "2i", 0.0646, 0.4498, 0.6381], ["N", "2i", 0.0735, 0.4862, 0.7921], ["N", "2i", 0.1112, 0.2546, 0.4538], ["N", "2i", 0.1278, 0.3701, 0.7373], ["N", "2i", 0.1861, 0.861, 0.8172], ["N", "2i", 0.2016, 0.853, 0.1134], ["N", "2i", 0.2141, 0.8928, 0.2033], ["N", "2i", 0.2232, 0.9213, 0.8954], ["N", "2i", 0.2374, 0.9889, 0.3969], ["N", "2i", 0.2657, 0.9991, 0.5716], ["N", "2i", 0.3023, 0.686, 0.1199], ["N", "2i", 0.3844, 0.6115, 0.2143], ["N", "2i", 0.3859, 0.7046, 0.3646], ["N", "2i", 0.4066, 0.7215, 0.5269], ["N", "2i", 0.4327, 0.7396, 0.6915], ["N", "2i", 0.4311, 0.916, 0.8986], ["N", "2i", 0.4627, 0.1477, 0.1793], ["H", "2i", 0.1034, 0.3058, 0.5167], ["H", "2i", 0.1127, 0.3492, -0.0625], ["H", "2i", 0.31, 0.2074, 0.9956], ["H", "2i", 0.468, 0.5742, 0.3987], ["H", "2i", 0.4927, 0.3991, 0.2831]], "relaxed_in": "r²SCAN+rVV10", "starting_structure": "a measured one from the Crystallography Open Database"}, "ground_state": {"method": "r²SCAN+rVV10", "program": "our DFT code", "energy_above_hull_meV_per_atom": 225, "magnetic_order": "ferrimagnetic", "kind_of_order_is_decided_in_this_method": false}, "notes_on_the_results": {"notes": ["What a shell has below the lowest energy that is counted, as in the 2s bands of N, O and F, is left out, so its count can be short. That limit may run through a band here, so the marks and centres of C 2p, N 2p and H 1s may depend on it.", "The remaining notes are on the crystal's structure and ground state.", "The magnetic order is undecided, since the lowest states are too close to rank with confidence."]}, "run_times": {"this_property": ["Our DFT code, r²SCAN+rVV10 single point with density of states (63 atoms, 48 k-points, 360-point k-mesh for the density of states, spin-polarised): 10 min on 16 vCPUs (Intel Xeon)."]}}